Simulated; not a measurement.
{"material": "amorphous SiO₂/largely crystalline HfO₂ with an oxide layer of 50% Gd and 50% Y", "family": "dipole layers between amorphous silica and largely crystalline hafnia", "design": {"dopant": "Y", "codopant": "Gd", "share": 50}, "added_cations_1e14_per_cm2": {"Gd": 3.63, "Y": 3.63}, "method": "Learned potentials made this structure. NEP89 quenched the two films, and PET-MAD relaxed them, and then, with every mass set to 25 u, melted the middle of the stack at 5000 K, held it at 3200 K for 4.5 ps, cooled it to 1400 K in 9 ps and then to 100 K, and relaxed it. r²SCAN in VASP at 420 eV (PAW, Γ point, dipole correction) then relaxed it for up to 12 steps, towards 0.12 eV/Å. Atoms tagged 0 stayed where the potentials put them, and those tagged 2 moved as one body. A threshold shift is the vacuum step of a blank, which is the same stack with a layer of HfO₂, less this stack's. The learned potential is poor for open 4f shells, so it melted Y in place of Gd, and only the DFT relaxation tells the two apart. There Gd is trivalent, with its 4f electrons held in the core, so their levels are left out of the gap. Our DFT code has no PAW file of Eu, Gd or Yb with 4f in the core, so VASP calculated these cells. The undoped ones are our DFT code's.", "check_against_measurements": "This method missed its check: for six elements, differences between mean shifts were 0.32 V off, where 0.25 was allowed and predicting no change gives 0.44. That supports a large change's direction, and not its size. The other quantities are unchecked. Measured with Gd alone, in other stacks: about −0.35 V from a cap of unknown dose, though +0.11 V without the gate's silicon overlayer (Caraveo-Frescas et al., Applied Physics Letters, 2012). Measured with Y alone, in other stacks: −0.14 V for 0.1 nm of its oxide, and −0.22 V for 0.7 nm (Zheng et al., IEEE Transactions on Electron Devices, 2022).", "limits": "There is no silicon channel, gate metal or fixed charge, and the layer was put at the interface by hand. The potentials have no explicit long-range electrostatics. PET-MAD's energies favour large dipoles more than r²SCAN's do, so it probably exaggerates differences between layers. The slab's free faces can set its gap. The melt's height is fixed by an assumed volume for each oxide, which the added thickness mostly repeats.", "note": "This is one small glass. Its step scatters from glass to glass by 0.6 to 1.2 V, depending on the layer, so only the mean of many is a prediction. A state's shares are of its weight inside VASP's PAW spheres, and another division would give other shares.", "zero_of_the_shifts": "The blank only adds HfO₂ to HfO₂, which should shift nothing, yet its vacuum step lies 0.26 ± 0.05 V from that of the stack with no layer, for an unknown cause. So the zero of these shifts is unsure by about that much, and those from the blank were mostly more negative than the measured ones.", "threshold_shift_of_all_cells_V": {"mean": -0.5, "standard_error": 0.072, "cells": 128, "mean_from_the_stack_with_no_layer": -0.236}, "r2SCAN": {"vacuum_step_hafnia_less_silica_eV": -0.215, "slab_gap_eV": 3.995, "highest_filled_state_shares": {"O": 0.95, "Si": 0.0, "Hf": 0.05, "Y": 0.0, "Gd": 0.0}, "lowest_empty_state_shares": {"O": 0.48, "Si": 0.35, "Hf": 0.02, "Y": 0.06, "Gd": 0.09}, "threshold_shift_V": -0.783, "largest_force_left_eV_per_angstrom": 0.074, "dopants": {"Gd": {"effective_coordination_number": 5.26, "oxygen_bond_angstrom": 2.297, "share_of_its_oxygens_on_Si": 0.38, "share_of_its_oxygens_on_Hf": 0.56}, "Y": {"effective_coordination_number": 4.92, "oxygen_bond_angstrom": 2.22, "share_of_its_oxygens_on_Si": 0.17, "share_of_its_oxygens_on_Hf": 0.78}}, "Si_O_Si_bridges": 44, "oxygens_on_one_Si": 8, "O_O_bonds": 0}, "structure_from_the_learned_potentials": {"cell_angstrom": [10.5, 10.5, 30.0], "elements": "O O Si Si Si Si O Si O O O Si O O O O O O O O Si Si Si Si O O O O O O O Si O O O O O O Si O Si O O O Si Si Si Si O O Si Si Si O O O Si O O O O O O Si Si Si O O O O O O Hf O O O Hf O Hf O O Hf Hf O Hf O O O O Hf O Hf Hf O O O O O O O O O O O O O O O O Hf O O Hf Hf O Hf O O O O Hf Hf Hf O Hf Hf Hf Hf O O O O O O Hf O O O O Hf Hf O O Hf O O O Y O O Y Y Gd Gd Gd O O O Y O Gd O O O", "tags": "01000011111001110101001001000010001001101101101111101111101100010011000011211122222122212221112211222121211111121222211212121221121122211211212111111111111111111111", "positions_angstrom": [[1.488, 1.186, 7.285], [3.781, 1.723, 9.825], [5.208, 3.607, 6.629], [2.001, 6.512, 8.85], [0.108, 1.765, 7.979], [2.524, 10.424, 7.059], [10.425, 3.201, 11.792], [7.786, 0.837, 12.404], [5.927, 4.836, 12.999], [4.774, 2.829, 11.923], [7.227, 2.386, 12.378], [10.142, 4.735, 8.279], [2.964, 9.984, 8.578], [9.993, 8.584, 10.366], [3.824, 9.893, 10.888], [6.624, 10.233, 12.805], [0.076, 7.246, 5.485], [6.069, 7.552, 13.195], [6.92, 10.474, 6.497], [8.514, 8.633, 13.598], [5.449, 0.636, 6.831], [6.545, 5.991, 6.77], [5.884, 6.133, 13.979], [3.738, 6.014, 6.494], [5.057, 3.62, 8.245], [6.652, 4.127, 10.474], [7.717, 6.801, 6.014], [5.443, 2.107, 6.152], [2.614, 6.814, 5.661], [1.752, 9.341, 6.127], [2.012, 7.283, 10.241], [5.653, 4.68, 9.308], [9.348, 0.839, 7.47], [1.266, 7.563, 7.854], [7.462, 8.381, 11.118], [9.539, 5.99, 7.458], [3.376, 6.123, 8.079], [3.227, 9.97, 13.425], [9.721, 4.761, 11.338], [9.103, 8.836, 6.6], [2.557, 10.022, 11.964], [0.364, 1.781, 9.585], [10.342, 3.314, 7.499], [8.904, 0.994, 13.563], [6.22, 3.616, 11.975], [9.23, 7.217, 6.414], [3.776, 3.114, 10.667], [7.19, 8.64, 12.731], [4.236, 4.642, 10.192], [9.354, 4.563, 9.737], [1.014, 2.222, 11.01], [4.172, 0.146, 9.456], [7.344, 4.78, 16.209], [8.656, 4.753, 12.511], [0.08, 6.205, 11.52], [1.571, 0.833, 11.72], [0.662, 7.674, 11.087], [7.96, 9.428, 8.694], [2.22, 3.296, 11.003], [8.458, 0.282, 10.995], [6.523, 4.466, 6.203], [3.907, 4.44, 6.066], [3.986, 0.092, 6.311], [8.492, 9.296, 10.255], [1.427, 7.761, 6.237], [8.323, 10.082, 7.268], [7.549, 3.277, 15.565], [0.477, 7.92, 14.941], [5.176, 6.732, 6.304], [1.083, 5.178, 8.89], [6.45, 5.825, 8.421], [5.37, 0.556, 8.451], [7.73, 1.514, 20.395], [2.293, 5.526, 20.846], [7.546, 4.213, 22.692], [1.479, 8.703, 12.142], [4.005, 5.984, 16.829], [5.674, 5.523, 20.896], [7.546, 7.994, 24.071], [0.551, 6.747, 22.49], [4.046, 4.219, 22.702], [5.797, 5.33, 22.976], [4.044, 7.997, 24.077], [5.612, 8.167, 20.251], [5.796, 0.086, 22.984], [0.546, 4.218, 22.702], [9.296, 1.448, 24.464], [0.682, 5.502, 18.775], [2.295, 1.453, 24.472], [4.046, 2.749, 24.095], [5.796, 1.45, 24.462], [0.596, 1.478, 20.273], [5.758, 9.356, 18.231], [2.357, 7.961, 19.973], [2.296, 9.145, 24.508], [2.296, 3.898, 24.515], [2.753, 4.325, 17.145], [4.367, 3.049, 19.352], [9.292, 3.893, 24.513], [0.549, 9.472, 22.692], [4.038, 1.5, 22.509], [4.072, 10.426, 18.825], [2.294, 6.703, 24.455], [9.439, 2.678, 20.473], [7.544, 1.495, 22.506], [9.3, 0.193, 20.776], [7.526, 8.382, 18.635], [5.917, 4.808, 17.078], [4.046, 5.655, 18.893], [2.37, 4.201, 19.191], [4.71, 7.865, 17.511], [4.034, 6.748, 22.491], [9.319, 9.457, 18.786], [0.548, 7.995, 24.076], [5.798, 9.141, 24.503], [2.296, 0.091, 22.989], [7.546, 9.468, 22.685], [5.932, 0.106, 16.555], [7.73, 0.439, 18.698], [4.044, 9.472, 22.692], [5.842, 4.44, 19.154], [0.546, 2.748, 24.096], [3.917, 1.307, 20.351], [9.297, 6.698, 24.444], [1.199, 2.92, 16.376], [9.296, 5.329, 22.976], [2.296, 5.335, 22.98], [4.024, 6.977, 20.46], [5.832, 0.701, 20.839], [5.799, 3.895, 24.514], [9.421, 5.614, 20.86], [2.222, 2.682, 20.502], [5.794, 6.701, 24.442], [0.548, 1.5, 22.509], [7.546, 2.746, 24.092], [2.254, 0.232, 20.895], [7.464, 5.689, 19.121], [9.295, 9.138, 24.502], [9.347, 8.11, 20.415], [7.504, 7.183, 20.348], [9.298, 0.085, 22.985], [0.775, 2.922, 18.416], [7.544, 6.742, 22.488], [0.526, 6.912, 20.252], [9.016, 9.847, 16.692], [0.548, 0.145, 18.728], [2.779, 9.584, 16.046], [9.252, 4.335, 19.102], [0.41, 4.396, 15.281], [2.331, 6.938, 16.534], [2.201, 9.22, 18.138], [4.074, 0.516, 15.245], [0.172, 6.389, 16.525], [9.309, 3.247, 14.085], [7.882, 1.223, 16.691], [7.256, 3.016, 19.058], [0.205, 7.998, 18.241], [4.449, 6.298, 14.783], [2.548, 8.025, 14.598], [10.072, 1.819, 15.783], [9.882, 9.79, 14.775], [7.08, 5.903, 15.052], [2.674, 1.975, 15.568], [8.743, 5.145, 16.938]]}, "structure_after_r2SCAN": {"cell_angstrom": [10.5, 10.5, 30.0], "elements": "O O Si Si Si Si O Si O O O Si O O O O O O O O Si Si Si Si O O O O O O O Si O O O O O O Si O Si O O O Si Si Si Si O O Si Si Si O O O Si O O O O O O Si Si Si O O O O O O Hf O O O Hf O Hf O O Hf Hf O Hf O O O O Hf O Hf Hf O O O O O O O O O O O O O O O O Hf O O Hf Hf O Hf O O O O Hf Hf Hf O Hf Hf Hf Hf O O O O O O Hf O O O O Hf Hf O O Hf O O O Y O O Y Y Gd Gd Gd O O O Y O Gd O O O", "tags": "01000011111001110101001001000010001001101101101111101111101100010011000011211122222122212221112211222121211111121222211212121221121122211211212111111111111111111111", "positions_angstrom": [[1.488, 1.186, 7.285], [3.757, 1.721, 9.802], [5.208, 3.607, 6.629], [2.001, 6.512, 8.85], [0.108, 1.765, 7.979], [2.524, 10.424, 7.059], [10.452, 3.213, 11.749], [7.864, 0.797, 12.352], [5.958, 4.824, 12.859], [4.857, 2.775, 11.862], [7.302, 2.331, 12.29], [10.142, 4.735, 8.279], [2.964, 9.984, 8.578], [10.005, 8.546, 10.294], [3.852, 9.881, 10.868], [6.706, 10.2, 12.788], [0.076, 7.246, 5.485], [6.161, 7.539, 13.184], [6.92, 10.474, 6.497], [8.661, 8.61, 13.464], [5.449, 0.636, 6.831], [6.545, 5.991, 6.77], [5.966, 6.079, 13.875], [3.738, 6.014, 6.494], [5.057, 3.62, 8.245], [6.693, 4.07, 10.392], [7.717, 6.801, 6.014], [5.443, 2.107, 6.152], [2.614, 6.814, 5.661], [1.752, 9.341, 6.127], [2.028, 7.266, 10.244], [5.653, 4.68, 9.308], [9.348, 0.839, 7.47], [1.266, 7.563, 7.854], [7.473, 8.35, 11.071], [9.539, 5.99, 7.458], [3.376, 6.123, 8.079], [3.285, 9.867, 13.359], [9.723, 4.756, 11.312], [9.103, 8.836, 6.6], [2.572, 10.003, 11.935], [0.394, 1.784, 9.577], [10.342, 3.314, 7.499], [9.02, 0.943, 13.462], [6.307, 3.57, 11.907], [9.23, 7.217, 6.414], [3.808, 3.102, 10.668], [7.279, 8.612, 12.694], [4.256, 4.648, 10.202], [9.348, 4.566, 9.715], [1.051, 2.224, 11.001], [4.172, 0.146, 9.456], [7.386, 4.56, 15.993], [8.631, 4.726, 12.452], [0.08, 6.198, 11.495], [1.608, 0.836, 11.713], [0.658, 7.667, 11.067], [7.96, 9.428, 8.694], [2.259, 3.296, 11.023], [8.5, 0.25, 10.931], [6.523, 4.466, 6.203], [3.907, 4.44, 6.066], [3.986, 0.092, 6.311], [8.512, 9.261, 10.226], [1.427, 7.761, 6.237], [8.323, 10.082, 7.268], [7.485, 3.073, 15.306], [0.619, 7.796, 14.783], [5.176, 6.732, 6.304], [1.083, 5.178, 8.89], [6.45, 5.825, 8.421], [5.37, 0.556, 8.451], [7.856, 1.207, 20.14], [2.444, 5.216, 20.587], [7.691, 3.898, 22.405], [1.452, 8.732, 12.08], [4.1, 5.781, 16.659], [5.827, 5.199, 20.621], [7.692, 7.679, 23.784], [0.696, 6.432, 22.203], [4.191, 3.904, 22.415], [5.942, 5.015, 22.688], [4.19, 7.682, 23.79], [5.803, 7.855, 20.012], [5.942, -0.23, 22.697], [0.691, 3.903, 22.414], [9.441, 1.133, 24.177], [0.828, 5.224, 18.53], [2.44, 1.138, 24.184], [4.191, 2.434, 23.808], [5.942, 1.135, 24.174], [0.75, 1.209, 20.018], [5.947, 9.069, 18.063], [2.514, 7.634, 19.761], [2.442, 8.83, 24.221], [2.441, 3.582, 24.227], [2.879, 4.105, 16.926], [4.507, 2.738, 19.078], [9.438, 3.578, 24.226], [0.694, 9.157, 22.404], [4.184, 1.185, 22.221], [4.249, 10.133, 18.613], [2.44, 6.388, 24.168], [9.559, 2.365, 20.165], [7.69, 1.18, 22.219], [9.423, -0.097, 20.508], [7.71, 8.007, 18.366], [5.976, 4.576, 16.864], [4.203, 5.34, 18.676], [2.532, 3.908, 18.979], [4.858, 7.582, 17.364], [4.179, 6.433, 22.204], [9.437, 9.177, 18.598], [0.693, 7.68, 23.789], [5.943, 8.826, 24.216], [2.441, -0.224, 22.702], [7.691, 9.153, 22.398], [6.058, -0.163, 16.392], [7.735, 0.025, 18.543], [4.19, 9.157, 22.404], [5.98, 4.121, 18.885], [0.691, 2.433, 23.809], [4.061, 1.017, 20.1], [9.442, 6.383, 24.156], [1.366, 2.766, 16.166], [9.441, 5.014, 22.688], [2.441, 5.02, 22.693], [4.2, 6.684, 20.202], [5.967, 0.42, 20.592], [5.944, 3.58, 24.227], [9.55, 5.315, 20.576], [2.381, 2.39, 20.279], [5.94, 6.386, 24.155], [0.693, 1.185, 22.222], [7.691, 2.431, 23.805], [2.396, -0.068, 20.601], [7.614, 5.322, 18.854], [9.44, 8.823, 24.214], [9.482, 7.807, 20.204], [7.687, 6.828, 20.078], [9.443, -0.23, 22.697], [0.971, 2.643, 18.208], [7.69, 6.427, 22.2], [0.666, 6.616, 20.008], [9.15, 9.7, 16.546], [0.662, -0.126, 18.505], [2.919, 9.423, 15.938], [9.422, 4.02, 18.809], [0.611, 4.249, 15.071], [2.446, 6.77, 16.399], [2.344, 8.97, 17.998], [4.22, 0.351, 15.146], [0.268, 6.224, 16.312], [9.393, 3.175, 14.026], [7.919, 1.077, 16.598], [7.388, 2.644, 18.675], [0.338, 7.741, 18.076], [4.518, 6.192, 14.644], [2.693, 7.881, 14.493], [10.167, 1.723, 15.693], [10.094, 9.752, 14.662], [7.154, 5.787, 14.935], [2.762, 1.792, 15.287], [8.856, 4.796, 16.639]]}, "run_times": ["melt and quench of 2 cells with the learned potential PET-MAD, 64 runs (164 atoms): 1,919 to 4,267 s each on 4 vCPUs (AMD EPYC, Intel Xeon).", "r²SCAN relaxation in VASP, 128 runs (164 atoms): 941 to 3,904 s each on 16 vCPUs (AMD EPYC, Intel Xeon).", "HSE06 single point in VASP, 4 runs (164 atoms): 1,253 to 2,311 s each on 16 vCPUs (AMD EPYC, Intel Xeon)."]}